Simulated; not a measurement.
{"formula": "TlAuSnTe2", "space_group": "P2/c", "property": "Mössbauer parameters", "of": {"nucleus": "119Sn"}, "method": {"name": "r²SCAN+rVV10", "program": "dft", "known_error": "In our tests its isomer shifts missed 27 measured ones by 0.12 mm/s on average, and its splittings were typically a quarter off, and too large for tin(II)."}, "notes": ["The parameters are for atoms at rest. Velocities are for the γ ray of 23.87 keV. The splitting has the sign of eQVzz, for the excited level's tabulated quadrupole moment Q of −132 mb (Stone, IAEA, INDC(NDS)-0833, 2021).", "The isomer shift is against CaSnO₃ or SnO₂, from the density at the nucleus by a straight line that is fitted to the measured shifts of 27 sites. How well it ranks similar crystals hasn't been tested.", "Spin–orbit coupling is left out, which can move the gradients at and beside Tl, Au, Sn and Te. In our tests it moved some heavy elements' by next to nothing, and Bi's in Bi₂Se₃ by over half."], "structure": {"cell": {"a": 8.156, "b": 4.915, "c": 8.822, "beta": 113.31}, "sites": [["Tl", "2e", 0, 0.3019, 0.25], ["Au", "2b", 0.5, 0.5, 0], ["Sn", "2f", 0.5, 0.8382, 0.25], ["Te", "4g", 0.236, 0.2025, 1.0142]], "relaxed_in": "r²SCAN+rVV10", "starting_structure": "a calculated one from the Alexandria database"}, "values": {"sites": {"Sn": {"isomer_shift_mm_per_s": 2.97, "quadrupole_splitting_mm_per_s": -1.09, "Vzz_1e21_V_per_m2": 13.0, "asymmetry": 0.28, "Vzz_axis": "along a"}}}, "ground_state": {"method": "r²SCAN+rVV10", "program": "dft", "energy_above_hull_meV_per_atom": 57, "magnetic_order": "none"}, "notes_on_the_results": {"notes": ["By Löwdin's projections, Sn's valence shell holds 1.79 s and 2.18 p electrons, of which the p orbital along the axis of Vzz holds 0.62 electrons, and the two across it 0.78 each on average. These counts move charge from anions to cations, so they compare only between sites with like neighbours, and to about 0.03 electron. In our tests an imbalance of under 0.2 electron followed the gradient poorly. In a few test crystals an s electron was worth about +3.6 mm/s of shift, and a p electron −0.4."]}, "run_times": {"this_property": ["r²SCAN+rVV10 single point with electric field gradients, 2 runs (10 atoms): 56 s (588 k-points) and 69 s (1,260 k-points) on 16 vCPUs (Intel Xeon).", "r²SCAN+rVV10 single point (10 atoms, 270 k-points): 18 s on 16 vCPUs (Intel Xeon).", "Together these used 38 vCPU-minutes."]}}